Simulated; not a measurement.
{"formula": "SrBiO2Br", "space_group": "Cmcm", "property": "large polarons", "method": {"name": "r²SCAN, by Fröhlich's model and Feynman's solution of it, from the band masses, the Born charges and the vibrations at Γ", "program": "dft", "known_error": "In our tests on six simple semiconductors and halides, the electrons' coupling lay within 20% of the value that follows from measurements in five (listed by Devreese, arXiv:cond-mat/0004497) and was half of it in CuCl (whose measured phonon we took from memory), and holes, edges of d or f bands and compounds of Pb, Bi or Po weren't tested."}, "notes": ["Spin–orbit coupling is left out. Where an edge is made of the levels of Bi or Br, other than s levels, it can change that carrier's mass severalfold, and the other values change with the mass.", "Masses are in electron masses, at the polar phonons' energy from each band edge, and α is the Fröhlich coupling. The model leaves out short-range forces, which can trap a carrier whatever its α.", "Here k is in the reciprocal vectors of the cell that is given.", "The remaining notes are on the crystal's structure and ground state.", "With spin–orbit coupling a gap in r²SCAN is usually too narrow, so it needn't be nearer the real one than the gap without."], "structure": {"cell": {"a": 5.8, "b": 12.925, "c": 5.674}, "sites": [["Sr", "4c", 0, 0.1029, 0.25], ["Bi", "4c", 0, 0.4217, 0.25], ["O", "8e", 0.268, 0, 0], ["Br", "4c", 0, 0.7555, 0.25]], "relaxed_in": "r²SCAN", "starting_structure": "a measured one from the Crystallography Open Database"}, "values": {"electron_frohlich_coupling": 3.18, "electron_polaron_binding_meV": 113, "electron_polaron_mass_m_e": 1.5, "hole_frohlich_coupling": 7.23, "hole_polaron_binding_meV": null, "hole_polaron_mass_m_e": null, "mean_longitudinal_polar_phonon_meV": 35}, "ground_state": {"method": "r²SCAN", "program": "dft", "energy_above_hull_meV_per_atom": 0, "magnetic_order": "none"}, "notes_on_the_results": {"notes": ["ε∞ is 4.09 and ε₀ is 12.9, and 1/ε∞ − 1/ε₀, as a mean over directions, is 0.166. The longitudinal polar modes that screen most lie between 11 and 61 meV. One mean stands for them only roughly.", "Electrons, at the zone-boundary point k = (0, 1, 0): the conductivity mass is 0.63, and α uses ⟨√m⟩² = 0.82. Summed over the polar modes, α is 3.18, and with a mean phonon of 34 meV the length √(ħ/2mω) is 11.7 Å. The polaron is bound by 113 meV, and its mass is 1.5. With the band's anisotropy, the coupling adds to the polaron's mass, to first order, as α = 4.06 would in a round band. By direction and band, the masses run from about 0.38 to 4.9 or more, so one mass stands for them only roughly. Another valley at a point near k = (0.31, 0, 0), 0.14 eV further from the gap, is left out.", "Holes, at a point near k = (0.51, 0, 0): the conductivity mass is 2.4, and α uses ⟨√m⟩² = 4.4. Summed over the polar modes, α is 7.23, and with a mean phonon of 35 meV the length √(ħ/2mω) is 5.0 Å. The polaron is bound by 293 meV, and its mass is 170. With the band's anisotropy, the coupling adds to the polaron's mass, to first order, as α = 11.99 would in a round band. By direction and band, the masses run from about 0.94 to 60 or more, so one mass stands for them only roughly. The polaron's binding and mass count as no value, since so strongly coupled a carrier may well trap itself and hop, which a large polaron's model doesn't describe.", "Each band within 0.12 eV of an edge is calculated out to 0.4 Å⁻¹ from it, and interpolated smoothly between the calculated directions. The conductivity mass is from the carriers' mean squared speed in those bands, by Boltzmann's weights. Their kT is set to two fifths of the phonons' energy, so that a parabolic band's current would be carried at that energy.", "For the coupling and the range of masses, a band is taken as a parabola in each direction, which understates α and the polaron's mass where it flattens further out. Where it doesn't reach the phonons' energy, the parabola is fitted where it comes nearest to that, and is rough. In the coupling, a split-off band counts by its Boltzmann factor at 300 K, or is left out if it's over 0.04 eV away and flat in some direction. A polaron's mass is the conductivity mass times the factor that Feynman's whole solution gives for the ellipsoid that best fits its band.", "The remaining notes are on the crystal's structure and ground state.", "Without spin–orbit coupling, a wide gap in r²SCAN of an oxide of Bi is typically within about 10% of the measured edge of absorption."]}, "run_times": {"this_property": ["r²SCAN DFPT Γ-point phonons, permittivity and Born charges with their ground state (10 atoms, 48 k-points, further k-points of its own for the field's response): 22 s on 16 vCPUs (AMD EPYC).", "r²SCAN single point with band energies, 6 runs (10 atoms, 48 k-points): from 6 s (bands at 1 k-point) to 17 s (bands at 99 k-points) on 4 vCPUs (AMD EPYC), summing to 57 s.", "Together these used 9.7 vCPU-minutes."]}}